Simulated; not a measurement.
{"formula": "PdRhSe4", "space_group": "P2/m", "property": "electron–phonon coupling and superconductivity", "method": {"name": "Harmonic phonons and their coupling to the electrons by linear response in r²SCAN, without spin–orbit coupling, and then the isotropic Eliashberg equations, with an assumed μ* of 0.13, the conventional value (arXiv:cond-mat/9604124), which we take at the phonons' root mean square energy", "program": "dft", "known_error": "In our tests on 39 superconductors it gave 0.3 to 5.5 times the measured transition temperature, and typically 1.3 times, on 20 its λ was typically 1.5 times the value inferred from experiment, and a few metals that hardly superconduct, or don't, got transitions of up to 12 K."}, "notes": ["The mesh of phonons stands for a supercell 13 Å wide. The electrons' smearing of 0.4 eV, with which the phonons were calculated, can hide a weak charge-density wave. For the sums over the Fermi surface, the phonons and their coupling were interpolated onto a much denser mesh.", "A transition temperature of zero means that none was found down to 0.1 K."], "caution": "Some of these results are doubtful; see the notes after them.", "values": {"electron_phonon_coupling_lambda": 0.27, "lambda_by_the_element_that_moves": {"Pd": 0.04, "Rh": 0.04, "Se": 0.18}, "three_lowest_branches_share_of_lambda_percent": 34, "most_strongly_coupled_share_of_the_zone_that_gives_half_of_lambda_percent": 37, "superconducting_temperature_K": 0.0, "superconducting_temperature_at_other_mu_star_K": {"0.10": 0, "0.16": 0}, "superconducting_temperature_anisotropic_K": 0.0, "sommerfeld_coefficient_with_phonon_enhancement_mJ_per_K2_per_mol_of_formula_units": 4.5, "states_of_both_spins_at_fermi_level_per_eV_per_atom": 0.25, "plasma_energy_eV": 3.7, "root_mean_square_fermi_speed_1e6_m_per_s": 0.65, "coupling_weighted_logarithmic_mean_phonon_energy_meV": 13, "coupling_weighted_root_mean_square_phonon_energy_meV": 17, "lambda_times_mean_square_phonon_energy_meV2": 77, "phonon_energy_below_which_half_of_lambda_lies_meV": 14, "highest_phonon_energy_meV": 30}, "structure": {"cell": {"a": 4.957, "b": 3.708, "c": 6.421, "beta": 91.68}, "sites": [["Pd", "1a", 0, 0, 0], ["Rh", "1f", 0, 0.5, 0.5], ["Se", "2m", 0.2636, 0, 0.3497], ["Se", "2n", 0.2555, 0.5, 0.835]], "relaxed_in": "r²SCAN+rVV10", "starting_structure": "a calculated one from the Alexandria database"}, "ground_state": {"method": "r²SCAN+rVV10", "program": "dft", "energy_above_hull_meV_per_atom": 18, "magnetic_order": "none"}, "notes_on_the_results": {"notes": ["The values aren't for the structure given, but for the one to which it relaxes again in r²SCAN without dispersion forces, where its volume is 2.6% larger.", "The density of states is averaged over much less than 0.1 eV, and a mean over that range differs from it.", "With an eighth of the points on the mesh for the Fermi surface, λ comes out within 1%. The full mesh's density of states is within 3% of the converged one. There were 2 runs, in which the phonons' mesh, the k-points and the Fermi surface's mesh stood for supercells of the following widths. At 11, 33 and 89 Å, the softest phonons depended much on their interpolation, and λ was 0.26. The run at 13, 39 and 103 Å gave this result. At q = (0, 0, 0.5), q = (0, 0.5, 0), q = (0.5, 0, −0.5), q = (0.5, 0.5, 0) and q = (0.5, 0.5, −0.5) in the reciprocal axes of the cell that is given, where a distortion would double the primitive cell, the phonons are merely interpolated, so an instability there could be missed."]}, "run_times": {"this_property": ["r²SCAN single point (6 atoms, 72 k-points): 4 s on 4 vCPUs (Intel Xeon).", "r²SCAN relaxation, 2 runs (6 atoms): 13 s (300 k-points, 9 steps) and 26 s (672 k-points, 5 steps) on 16 vCPUs (Intel Xeon).", "r²SCAN DFPT electron–phonon coupling with its ground state, Boltzmann resistivity and Eliashberg equations, 2 runs (6 atoms): 13 min (486 k-points, 18-point q-mesh, 9,216-point fine k- and q-mesh) and 19 min (324 k-points, 12-point q-mesh, 6,144-point fine k- and q-mesh) on 60 vCPUs (Intel Xeon).", "Together these used 32 vCPU-hours."]}}